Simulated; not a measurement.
{"formula": "BaAg2O2", "space_group": "I4_1/amd", "property": "point defect", "of": {"defect": "Ag on Ba's site"}, "method": {"name": "r²SCAN supercell at one k-point, searched from several starting structures in PBEsol, relaxed in VASP, given its energies by single points in our DFT code, corrected for its size, and set against HSE06's band edges", "program": "VASP 6.6.1 for the supercells' structures, with our DFT code for their energies, our DFT code for the band edges and the permittivity, and pydefect 0.10.1 for the correction", "known_error": "This sort of defect wasn't checked systematically, but donors' levels deeper than 0.1 eV were 0.4 eV from measured ones on average, and anion vacancies' 0.6 eV; formation energies were 0.5 eV off for Schottky and Frenkel pairs, nearly all in halides, and a like calculation of neutral oxygen vacancies was 0.8 eV off. All those tests but the oxygen vacancies' had VASP's energies for the supercells, and not our DFT code's. The cells weren't relaxed again in our DFT code, which would usually change the energies only slightly. A capture's relaxation and emission peak are more sensitive to that."}, "notes": ["Charges from +1 to −3 were calculated, in a supercell of 50 atoms whose images lie 10.7 Å apart. There, at one mean-value k-point, away from Γ, VASP relaxed 18 defect structures with PBEsol, and then, with r²SCAN, the best at each charge that the defect held. A relaxation stops, often at its first step in the second functional, once it is predicted to gain under 4 meV more in the first or 8 meV in the second, and that gain is counted. One that runs out of steps may have up to 50 meV left. The size correction (after Kumagai and Oba) uses a static permittivity of 10.4 to 19.9 by axis.", "The remaining notes are on the crystal's structure and ground state.", "r²SCAN puts Cu's and Ag's filled d levels too high, so such a compound's gap is typically 0.8 to 1.5 eV too narrow, and can close."], "caution": "Some of these results are doubtful; see the notes after them.", "values": {"host_band_gap_eV": 3.06, "stable_charges": [0, -1, -3], "further_charges_may_be_stable": true, "transition_levels": [{"charges": "0/-1", "above_valence_band_eV": null, "below_conduction_band_eV": null}, {"charges": "-1/-3", "above_valence_band_eV": 2.81, "below_conduction_band_eV": 0.25}], "formation_energy_with_fermi_level_at_valence_band_top_eV": {"0": null, "-1": 1.95, "-2": 4.83, "-3": 7.56}, "formation_energy_with_fermi_level_in_mid_gap_eV": 0.42, "growth_for_these_energies": {"chemical_potentials_from_elements_at_0_K_eV": {"Ag": 0.0, "Ba": -5.09}, "in_equilibrium_with": ["the phases into which the crystal would decompose, in its place", "elemental Ag", "solid BaAgO₂ from the Materials Project", "solid Ba₂AgO₃ (structure by analogy)"]}, "capture_of_a_carrier": {"charge_before": -3, "captures": "hole", "zero_phonon_line_eV": 2.73, "relaxation_energy_eV": 0.58, "mean_phonon_energy_meV": 29, "huang_rhys_factor": null, "classical_barrier_to_nonradiative_capture_eV": null, "emission_peak_if_radiative_eV": 2.15, "emission_width_at_300_K_eV": 0.43}}, "structure": {"origin_choice": 2, "cell": {"a": 5.856, "c": 10.813}, "sites": [["Ag", "8c", 0, 0, 0], ["Ba", "4b", 0, 0.25, 0.375], ["O", "8e", 0, 0.25, 0.1363]], "relaxed_in": "r²SCAN", "starting_structure": "a calculated one from the Materials Project"}, "ground_state": {"method": "r²SCAN", "program": "our DFT code", "energy_above_hull_meV_per_atom": 17, "magnetic_order": "none"}, "notes_on_the_results": {"notes": ["Aligned by the mean electrostatic potential, HSE06's valence-band top lies 0.65 eV below r²SCAN's, and its conduction-band bottom 0.27 eV above r²SCAN's, whose gap is 2.13 eV with the supercell's settings. Unless it is said below, a deep level stays put while those edges move, so its depth changes by that edge's shift.", "The formation energies and levels are from single points in our DFT code with r²SCAN, at the same k-point, on the structures that VASP relaxed: the perfect cell's and the defect's at charges of +1, −1, −2 and −3, and also as the trapped hole distorts it. The elements' energies are our DFT code's too, as the chemical potentials are. The structures, the spins, the orbitals that decide which states count, the band masses and the relaxation that follows a capture are VASP's. So are r²SCAN's own gap and band edges above.", "The level (0/−1) isn't settled: at a charge of 0, its hole might trap itself in so polar a crystal, and no distortion that would trap it was calculated. The level (−1/−3) takes more than one electron at once, but there the charge −2 lies 0.08 eV higher, so near that a negative U isn't shown. It isn't known whether the defect can turn positive.", "At a charge of −1, it has 2 O at 2.22 Å, where Ba had 6 O at 2.58 to 2.93 Å (of which 4 O are now 3.35 to 3.38 Å away). At a charge of −3, it has 6 Ag at 2.86 to 3.70 Å, 4 O at 2.92 to 3.38 Å and 4 Ba at 3.52 to 3.91 Å, where Ba had 6 O at 2.58 to 2.93 Å, 3 Ag at 3.54 Å and 2 Ba at 3.99 Å (of which 2 O are now 3.74 to 3.82 Å away), and lies 0.5 Å off the site, and 2 O atoms have moved 0.7 to 0.8 Å away from the defect's site.", "By these energies the crystal can't form from O₂ at 1000 K and 1 bar (−1.10 eV for O), so, of the growths that its competing phases allow, the one that needs the least of that gas is taken, whether or not it is the best. These energies put the crystal 17 meV per atom above its competing phases of other formulas, which is within the functional's error, so it is taken as level with them, which narrows the chemical potentials' range or fixes them.", "At a charge of −3 the defect can capture a hole from the valence-band top, which frees 2.73 eV. The atoms then move, by 5.8 amu^½ Å in mass-weighted distance, and give 0.58 eV to phonons, so the emission peaks at 2.15 eV. Of that relaxation, 0.23 eV is the correction for the cell's size, mostly for the ions' polarisation beyond it. The motion and its forces are only those within the cell. By the forces that set off that motion, the phonons' mean energy is 29 meV. That makes the band 0.30 eV wide at half its height in the cold, and 0.43 eV at 300 K. The classical barrier to capture and the Huang–Rhys factor are too sensitive to the small forces that were left on the initial structure to be given. Any error in HSE06's gap passes into these energies. This capture is at the level (−2/−3), 2.73 eV above the valence-band top and 0.33 eV below the conduction-band bottom. That isn't among the levels above, since the state at a charge of −2 misses being stable by 0.08 eV where it comes nearest. In that state, with one unpaired electron and 31% of the atoms' spin on one Ag, it has 4 O at 2.69 to 3.21 Å and 3 Ag at 2.95 to 3.18 Å, where Ba had 6 O at 2.58 to 2.93 Å (of which 2 O are now 3.70 to 3.91 Å away), and lies 0.6 Å off the site. Stiff modes rule the phonons' mean energy, so a Huang–Rhys factor made from it would be a lower bound. This isn't the light of a transition within Ag's own d or f shells, which wasn't calculated. In our tests in GaN, this method's emission peaks were 0.15 to 0.9 eV too low.", "Where Ag has a partly filled d or f shell, its levels are less sure, since r²SCAN misplaces such a shell. That near the conduction-band bottom, and at so high a charge, (−1/−3) may not lie in the gap at all, given the error of the correction for the cell's size.", "These further numbers aren't settled. With a calculated band mass of 1.1 free-electron masses, a hydrogen-like model would bind the hole at a charge of 0 by roughly 0.056 eV.", "These numbers aren't settled, and are only for information. With the Fermi level at the valence-band top, the formation energy came out at 1.89 eV or less at a charge of 0. A bound isn't a run's energy, but that of the next charge with a weakly bound carrier added.", "With the Fermi level at the valence-band top, the formation energy is 2.83 eV at a charge of +1. By these runs that charge is never stable, and in a larger cell the defect may not keep it.", "With the Fermi level less than 1.11 eV below the conduction-band bottom its energy is below zero, so it would form until it had pushed the Fermi level back.", "The level (−1/−3) lies inside r²SCAN's own conduction band, and would leave the gap if it moved with that edge to HSE06's. Only the nearest neighbours are listed, so longer bonds may be left out. HSE06 often makes so wide a gap too narrow, by a few tenths of an eV or, in the widest, by over 2 eV, so levels may lie further from one edge or both than is given, and one just inside the true gap may be missed. The edges' error also passes into the formation energies of charged states, and of those with a shallow or localised carrier."]}, "run_times": {"this_property": ["Our DFT code, r²SCAN single point, 7 runs: from 5 s (10 atoms, 75 k-points) to 94 s (50 atoms, 1 k-point, spin-polarised, charged cell) on 4 vCPUs (Intel Xeon), summing to 5.9 min.", "Our DFT code, HSE06 single point (10 atoms, 75 k-points): 20 s on 16 vCPUs (AMD EPYC).", "Our DFT code, r²SCAN single point with band energies (10 atoms, 5×5×5 k-mesh, bands at 4 k-points): 8 s on 4 vCPUs (AMD EPYC).", "Our DFT code, r²SCAN DFPT Γ-point phonons, permittivity and Born charges with their ground state (10 atoms, 75 k-points, further k-points of its own for the field's response): 18 s on 16 vCPUs (AMD EPYC).", "pydefect, finite-size charge corrections, 30 runs: 2 to 3 s each on 4 vCPUs (AMD EPYC), summing to 81 s.", "Our DFT code, r²SCAN single point with band energies (10 atoms, 5×5×5 k-mesh, bands at 15 k-points): 29 s on 4 vCPUs (Intel Xeon).", "Its runs, timed or not, include those on the perfect crystal, and any on an element, but not those behind its hull of competing phases."]}}